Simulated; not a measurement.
{"formula": "NiPt3", "space_group": "I4/mmm", "property": "phonon-limited electrical resistivity", "method": {"name": "An attempt at harmonic phonons and their coupling to each spin's electrons by linear response in PBEsol, without spin–orbit coupling, and then at the Boltzmann equation with the spins held as they came out, whose result our own script scales to the converged plasma energies", "program": "dft"}, "notes": ["Ni and Pt are ordered here on sites with like surroundings, over which a real sample may mix them at random. The resistivity is the ordered model's. Scattering by disorder is left out, and can far outweigh the phonons', so the disordered alloy's may be many times higher.", "Magnons and disorder of the spins are left out. They add to the resistivity and mix the two spins' currents, the more so the nearer the ordering temperature is, which isn't calculated here. Spin–orbit coupling, which mixes the spins, is left out too, and may matter with Pt.", "These numbers are for spins that are held in order, which can itself make directions differ. If the real crystal orders only below 300 K, or not at all, then at 300 K its current isn't polarised, and any disordered moments may scatter more than the phonons do.", "It's in PBEsol since we don't run r²SCAN's linear response on magnets.", "The remaining notes are on the crystal's structure and ground state.", "r²SCAN can give a metal moments that are too large, or that the real one lacks, and can choose the wrong order."], "caution": "Some of these results are doubtful; see the notes after them.", "values": {"resistivity_300K_microohm_cm": null}, "structure": {"cell": {"a": 3.852, "c": 7.719}, "sites": [["Ni", "2a", 0, 0, 0], ["Pt", "2b", 0, 0, 0.5], ["Pt", "4d", 0, 0.5, 0.25]], "relaxed_in": "r²SCAN", "starting_structure": "a calculated one from the Alexandria database"}, "ground_state": {"method": "r²SCAN", "program": "dft", "energy_above_hull_meV_per_atom": 40, "magnetic_order": "ferromagnetic"}, "notes_on_the_results": {"notes": ["No value is given. PBEsol loses or turns 48% of its moments, so the response would be of another state than the ground state's. Either state may be the real one.", "The run's numbers follow all the same. They may be far off.", "The DFT code relaxed the crystal again in PBEsol, starting from the ground state's magnetic order, where its volume is 2.3% smaller. The moments within its atoms' spheres are 51% below the ground state's, and its net moment is 1.04 μB per formula unit, against the ground state's 2.08. Linear response gave its harmonic phonons and their coupling to each spin's electrons, on a mesh that stands for a supercell 11 Å wide.", "With the spins held as they came out, the Boltzmann equation gives a perfect crystal 12.9 μΩ cm from phonons at 300 K, as the inverse of its mean conductivity. It is 11.6 in the plane of a and b, and 16.2 along c. The mean free path, weighted by the current, is 6.10 nm.", "Carriers, in PBEsol: those of the majority spin have a plasma energy of 4.04 eV and 0.69 states per eV per atom, with λ = 0.37 and λ_tr = 0.36. Those of the minority have a plasma energy of 4.68 eV and 1.27 states per eV per atom, with λ = 0.55 and λ_tr = 0.57. λ_tr counts each collision by how much it turns the current.", "By Ziman's formula, each spin's conductivity goes as its plasma energy squared over λ_tr. If only phonons scatter, and no collision flips a spin, the current's spin polarisation is then +8%.", "By Drude's formula, the resistivity is scaled from the plasma energies on the Fermi surface's mesh to the converged ones. On half as many points along each axis of that mesh, it differs by up to 3%. For any spin that carries much of the current, the full mesh's density of states is within 3% of the converged one. The phonons' own mesh wasn't refined. The phonons were calculated directly at none of the wavevectors that would double the primitive cell, so an instability there could be missed.", "The remaining notes are on the crystal's structure and ground state.", "Another structure of this formula, one built by analogy with a form of CoPt₃, in space group R-3m, lies 36 meV per atom below the crystal."], "on_the_method": {"known_error": "It leaves out magnons and disorder of the spins, and in our tests it gave 0.24 to 0.79 times the measured resistivities of seven magnets that are ordered at 300 K, and Fe's current a polarisation of 21%, against 77% measured in a film (arXiv:2412.20531). Those runs had passed the checks that this one failed."}}, "run_times": {"this_property": ["PBEsol single point (4 atoms, 147 k-points, spin-polarised): 8 s on 4 vCPUs (Intel Xeon).", "PBEsol relaxation (4 atoms, 800 k-points, spin-polarised, 5 steps): 18 s on 4 vCPUs (Intel Xeon).", "PBEsol relaxation (4 atoms, 3,456 k-points, spin-polarised, 4 steps): 9 s on 16 vCPUs (Intel Xeon).", "PBEsol DFPT electron–phonon coupling with its ground state and Boltzmann resistivity (4 atoms, 9×9×9 k-mesh, 3×3×3 q-mesh, 22×22×22 fine k- and q-mesh, spin-polarised): 15 min on 60 vCPUs (Intel Xeon).", "Together these used 15 vCPU-hours."]}}